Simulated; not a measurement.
{"what": "The passage of one Ag atom through monolayer h-BN with no defect, at 4% biaxial tension.", "series": ["Metals through monolayer h-BN with no defect, at 4% biaxial tension (the metal changes)", "Ag through monolayer h-BN with no defect, under biaxial tension (the strain changes)"], "method": "Plane-wave PAW DFT in our DFT code, with a smooth cutoff about 510 eV, Gaussian smearing of 0.01 eV, a dipole correction and a search for lower electronic states at each minimum and top. Structures, and every value that names no other method, are from r²SCAN+rVV10 on Γ alone, at its own lattice constant. The values of HSE06+rVV10, rev-vdW-DF2, RPBE are single points at those structures, and not their own minima or saddles. HSE06's rVV10 has our DFT code's own fitted damping. RPBE has no dispersion. The periodic cell is neutral, with one guest, and the sheet free-standing, with no substrate, metal film or field. Energies are static, with no zero-point or thermal terms, and with collinear spin and no spin–orbit coupling.", "search": "The learned potential PET-MAD-S 1.6 proposed the structures: it dropped the atom on up to ten spots of each face (or of one, where they're alike) and put it at 16 random places in the sheet, all within 2.3 Å of the cell's middle, and relaxed 8 ways through, of which 1 had its minima relaxed in DFT. The minima and tops given here were then relaxed in r²SCAN+rVV10, with every atom free and the cell fixed, the tops by a climbing elastic band. The atom was also dropped on any of the usual sites that those lacked in r²SCAN+rVV10 itself. The path is the lowest over all those hops, which may be joined through copies by symmetry. Hops that looked far lower than the highest weren't climbed. No path was tried on which the atom stays behind in place of one of the sheet's, so a lower route may exist.", "lab_check": "The barriers are unchecked, as we found no measured one for a metal's passage through a known opening. Against related measurements, mostly on supported sheets or bulk crystals, r²SCAN+rVV10 missed two of our marks. Taking a top under the free atom's energy plus 0.3 eV as passable, it gave 4 of 5 reported outcomes (3 of them inferred with DFT's help), but not the only one that was blocked, Au at bilayer silica. For K on graphene it gave a binding 46% (0.46 eV) stronger, and a height just over 7% lower, than those on graphite, against marks of 25% and 7%. It met our marks on 6 bond lengths in graphene's holes (1.2% off on average; 4 are EXAFS fits of N-doped carbon powders) and on adatoms' sites and magnetism (5 of 6 right, but not Co's site).", "known_errors": "The search can miss a lower path or minimum. A second one, with other random starts and twice the effort, moved 5 of 58 random cases' barriers by over 0.1 eV: one down by 0.4 eV (53%), and four up by 8 to 14%. Another learned potential led DFT to a barrier over 0.1 eV lower in 2 of 27 (by 4 to 5%), and to such a deeper minimum in 1 of 28 (by 7% of its binding). Cells about twice as large moved 10 barriers by 0.05 eV on average (1.5% of their mean, but 45% of the smallest), and their binding energies by up to 7%, though the cases that depend most on the k-mesh weren't among them. In 4 cases VASP, on the same structures, differed by up to 0.02 eV in the barrier (at most 8%) and up to 0.13 eV in the binding energy (29% of that one).", "definitions": "A minimum counts if the guest has pulled none of the sheet's atoms from its place, or else only where no other was found. A landing is the lowest such one that an atom dropped from that side relaxed into, which can lie within the sheet, or at which the proposed paths stopped at over 0.5 Å from the middle on that side, if the way from there has the same top. A barrier is the path's top over that landing, so it leaves out the energy to get away again afterwards. The binding energy is the free atom's and the empty sheet's, less that of the deepest minimum that counts, which needn't lie on the path. A height is over the sheet's middle plane, as that lies about the atom. The solid metal is fcc Ag.", "empty_sheet": {"cell": "B36N36", "unstrained_lattice_constant_A": 2.499, "faces_are_alike": true, "widest_straight_channel_radius_to_the_nuclei_A": 1.5, "buckling_A": 0.0, "cell_moment_muB": {"r²SCAN+rVV10": 0.0, "HSE06+rVV10": 0.0, "rev-vdW-DF2": 0.0, "RPBE": 0.0}, "highest_filled_and_lowest_empty_level_from_the_upper_vacuum_eV": {"r²SCAN+rVV10": [-6.19, -1.14], "HSE06+rVV10": [-6.73, -1.08]}}, "free_atom_moment_muB": {"r²SCAN+rVV10": 1.0, "HSE06+rVV10": 1.0, "rev-vdW-DF2": 1.0, "RPBE": 1.0}, "energies": {"barrier_from_above_eV": {"r²SCAN+rVV10": 7.53, "HSE06+rVV10": 7.81, "rev-vdW-DF2": 7.69, "RPBE": 8.05}, "binding_energy_eV": {"r²SCAN+rVV10": 0.32, "HSE06+rVV10": 0.19, "rev-vdW-DF2": 0.2, "RPBE": -0.2}, "top_over_the_free_atom_eV": {"r²SCAN+rVV10": 7.22, "HSE06+rVV10": 7.62, "rev-vdW-DF2": 7.49, "RPBE": 8.25}, "deepest_minimum_over_the_solid_metal_eV": {"r²SCAN+rVV10": 2.85}, "top_over_the_solid_metal_eV": {"r²SCAN+rVV10": 10.38}}, "agreement": {"barrier_from_above": "The 4 functionals span 0.52 eV (7% of r²SCAN+rVV10's value), and agree on the sign.", "binding_energy": "The 4 functionals span 0.52 eV (162% of r²SCAN+rVV10's value), and differ in sign.", "top_over_the_free_atom": "The 4 functionals span 1.03 eV (14% of r²SCAN+rVV10's value), and agree on the sign."}, "rates": {"about": "log₁₀ of the passages a second of an atom at the upper landing, by Arrhenius's law with an assumed, and not calculated, attempt frequency of 10¹³ per second. It leaves out getting away on the far side, and the atom's leaving by easier ways.", "at_100_C": {"r²SCAN+rVV10": -88.7, "HSE06+rVV10": -92.5, "rev-vdW-DF2": -90.9, "RPBE": -95.7, "spread_in_decades": 7.0}, "at_400_C": {"r²SCAN+rVV10": -43.4, "HSE06+rVV10": -45.5, "rev-vdW-DF2": -44.6, "RPBE": -47.3, "spread_in_decades": 3.9}}, "landing_from_above": {"height_A": 2.64, "nearest_neighbours_A": {"B": [2.63]}, "guest_hirshfeld_moment_muB": 0.83, "guest_bader_charge_e": 0.01, "largest_move_of_a_sheet_atom_A": 0.01, "cell_moment_muB": {"r²SCAN+rVV10": 1.0, "HSE06+rVV10": 1.0, "rev-vdW-DF2": 1.0, "RPBE": 1.0}, "highest_filled_and_lowest_empty_level_from_the_upper_vacuum_eV": {"r²SCAN+rVV10": [-4.51, -3.26], "HSE06+rVV10": [-4.52, -2.99]}}, "top_of_the_path": {"height_A": 0.14, "nearest_neighbours_A": {"B": [2.01, 2.1], "N": [2.03, 2.14]}, "guest_hirshfeld_moment_muB": 0.24, "guest_bader_charge_e": 0.34, "sheet_bonds_opened": ["B–N from 1.50 to 3.38 Å", "B–N from 1.50 to 3.46 Å"], "largest_move_of_a_sheet_atom_A": 2.01, "cell_moment_muB": {"r²SCAN+rVV10": 1.0, "HSE06+rVV10": 1.0, "rev-vdW-DF2": 1.0, "RPBE": 1.0}, "highest_filled_and_lowest_empty_level_from_the_upper_vacuum_eV": {"r²SCAN+rVV10": [-4.43, -2.87], "HSE06+rVV10": [-4.89, -2.75]}, "energy_of_bending_the_sheet_alone_eV": 10.11}, "path": {"about": "From above to below, in r²SCAN+rVV10. Energies count from the landing from above, and the images' include the smearing's entropy.", "steps": [{"minimum_eV": 0.0, "height_A": 2.64, "nearest_neighbours_A": {"B": [2.63]}}, {"hop": "climbed", "top_eV": 7.53, "images_height_A": [2.64, 2.66, 2.05, 1.4, 0.14, -1.41, -1.91, -2.49, -2.63], "images_eV": [0.0, 0.02, 2.46, 6.87, 7.53, 6.11, 2.43, 0.1, 0.0], "images_cell_moment_muB": [1.0, 1.0, 1.0, 1.0, 1.0, 1.0, 1.0, 1.0, 1.0]}, {"minimum_eV": 0.0, "height_A": -2.64, "nearest_neighbours_A": {"B": [2.63]}}]}, "structures": {"about": "Cartesian positions in Å, from r²SCAN+rVV10, of the guest and of 24 of the sheet's atoms about its way.", "cell": [[15.596, 0.0, 0.0], [-7.798, 13.507, 0.0], [0.0, 0.0, 14.0]], "empty": ["B 0.00 1.50 0.00", "N 1.30 0.75 0.00", "B -1.30 3.75 0.00", "N 0.00 3.00 0.00", "B 2.60 -3.00 0.00", "B 1.30 -0.75 0.00", "N 2.60 -1.50 0.00", "B 2.60 1.50 0.00", "N 3.90 0.75 0.00", "B 1.30 3.75 0.00", "N 2.60 3.00 0.00", "B 3.90 -0.75 0.00", "N -3.90 0.75 0.00", "B -2.60 -3.00 0.00", "N -1.30 -3.75 0.00", "B -3.90 -0.75 0.00", "N -2.60 -1.50 0.00", "B -2.60 1.50 0.00", "N -1.30 0.75 0.00", "N -2.60 3.00 0.00", "B 0.00 -3.00 0.00", "N 1.30 -3.75 0.00", "B -1.30 -0.75 0.00", "N 0.00 -1.50 0.00"], "landing_from_above": ["Ag 0.04 1.46 2.65", "B 0.00 1.50 0.01", "N 1.30 0.75 -0.01", "B -1.30 3.76 0.00", "N 0.00 3.01 -0.01", "B 2.60 -3.00 0.00", "B 1.30 -0.76 0.00", "N 2.60 -1.50 0.00", "B 2.60 1.50 0.00", "N 3.90 0.75 0.00", "B 1.30 3.76 0.00", "N 2.60 3.00 0.00", "B 3.90 -0.75 0.00", "N -3.90 0.75 0.00", "B -2.60 -3.00 0.00", "N -1.30 -3.75 0.00", "B -3.90 -0.75 0.00", "N -2.60 -1.50 0.00", "B -2.60 1.50 0.00", "N -1.30 0.75 -0.01", "N -2.60 3.00 0.00", "B 0.00 -3.00 0.00", "N 1.30 -3.75 0.00", "B -1.30 -0.75 0.00", "N 0.00 -1.50 0.00"], "top_of_the_path": ["Ag 0.38 0.66 0.45", "B 0.70 2.35 1.49", "N 1.80 1.60 1.75", "B -1.29 3.81 0.29", "N 0.12 3.38 0.75", "B 2.58 -3.11 -0.11", "B 1.22 -1.11 -0.31", "N 2.57 -1.61 -0.11", "B 2.77 1.76 0.68", "N 3.87 0.78 0.25", "B 1.42 3.97 0.23", "N 2.67 3.17 0.13", "B 3.84 -0.74 0.07", "N -3.96 0.69 -0.09", "B -2.67 -3.10 -0.19", "N -1.36 -3.86 -0.18", "B -3.97 -0.82 -0.14", "N -2.71 -1.64 -0.23", "B -2.62 1.38 -0.08", "N -1.50 0.52 -0.30", "N -2.54 2.95 0.12", "B -0.06 -3.17 -0.23", "N 1.28 -3.86 -0.16", "B -1.46 -0.91 -0.33", "N -0.10 -1.72 -0.38"]}, "run_times": ["relaxation with r²SCAN+rVV10 in our DFT code (2 atoms): 4 s on 8 vCPUs (AMD EPYC).", "starting structures, relaxed by the learned potential PET-MAD-S 1.6 (72 atoms): 56 s on 4 vCPUs (AMD EPYC).", "r²SCAN+rVV10 relaxations in our DFT code, with searches for lower electronic states, 9 runs (72 to 73 atoms): 21 to 274 s each on 16 vCPUs (AMD EPYC, AMD EPYC 9755, Intel Xeon).", "a search for resting places and paths, by the learned potential PET-MAD-S 1.6 (73 atoms): 704 s on 8 vCPUs (AMD EPYC).", "r²SCAN+rVV10 climbing elastic band in our DFT code, with a search for lower electronic states at its top (73 atoms): 566 s on 16 vCPUs (AMD EPYC).", "single points in our DFT code, with searches for lower electronic states, by r²SCAN+rVV10, rev-vdW-DF2, RPBE, 4 runs (1 to 73 atoms): 39 to 177 s each on 16 vCPUs (AMD EPYC, Intel Xeon).", "HSE06+rVV10 single point in our DFT code, started from r²SCAN+rVV10's, with searches for lower electronic states, 2 runs (73 atoms): 203 to 267 s each on 16 vCPUs (AMD EPYC).", "single points in our DFT code, with searches for lower electronic states, by r²SCAN+rVV10 (72 atoms): 67 s on 16 vCPUs (Intel Xeon).", "HSE06+rVV10 single point in our DFT code, started from r²SCAN+rVV10's, with searches for lower electronic states, 2 runs (1 to 72 atoms): 16 to 23 s each on one H200.", "r²SCAN+rVV10 relaxation of the solid metal in our DFT code (1 atoms): 7 s on 8 vCPUs (AMD EPYC)."]}